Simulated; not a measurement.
{"formula": "Au5Zn5Ga2", "space_group": "P-1", "property": "plasma frequency and Fermi velocity", "method": {"name": "r²SCAN", "program": "The DFT code and BoltzTraP2 26.3.1", "known_error": "In our tests on 28 metals, its plasma frequencies missed the measured ones by 13% in the median and were mostly too high, most of all in the magnets Fe and FeSn, at 1.7 and 2.6 times the measured."}, "notes": ["BoltzTraP2 interpolated the bands from 4034 irreducible k-points. The sums over the Fermi surface are at 300 K, without spin–orbit coupling. The plasma frequency is Drude's, unscreened. All electrons are taken to have one mean free path λ, which isn't calculated. Correlations that make electrons heavier are left out."], "structure": {"cell": {"a": 4.023, "b": 4.454, "c": 12.649, "alpha": 89.36, "beta": 97.45, "gamma": 115.11}, "sites": [["Au", "1a", 0, 0, 0], ["Au", "2i", 0.1367, 0.3562, 0.4253], ["Au", "2i", 0.4412, 0.8096, 0.1644], ["Zn", "1f", 0.5, 0, 0.5], ["Zn", "2i", 0.2278, 0.2802, 0.6487], ["Zn", "2i", 0.2832, 0.5945, 0.9209], ["Ga", "2i", 0.1517, 0.2057, 0.2278]], "relaxed_in": "r²SCAN", "starting_structure": "a calculated one from the Alexandria database"}, "values": {"plasma_frequency_eV": 6.55, "rms_fermi_velocity_1e5_m_per_s": 10.0, "resistivity_times_mean_free_path_1e-16_ohm_m2": 12.1, "lowest_plasma_frequency_eV": 5.33, "highest_plasma_frequency_eV": 7.69, "resistivity_times_mean_free_path_along_best_axis_1e-16_ohm_m2": 9.19, "resistivity_times_mean_free_path_along_worst_axis_1e-16_ohm_m2": 17.3}, "ground_state": {"method": "r²SCAN", "program": "dft", "energy_above_hull_meV_per_atom": 71, "magnetic_order": "none"}, "notes_on_the_results": {"notes": ["The plasma frequency is 7.69 eV at 18° from the normal to the ac plane, 6.41 at 20° from [1−10] and 5.33 at 12° from the normal to the ab plane, with a root mean square of 6.55. On their own k-mesh, these sums have 0.28 states per eV and atom at the Fermi level.", "The resistivity times λ is 9.19 × 10⁻¹⁶ Ω m² at 18° from the normal to the ac plane, 12.2 at 22° from [1−10] and 17.3 at 14° from the normal to the ab plane, with a harmonic mean of 12.1."]}, "run_times": {"this_property": ["r²SCAN single point with band energies, 12 runs (12 atoms, 252 k-points): from 15 s (bands at 182 k-points) to 44 s (bands at 807 k-points) on 16 vCPUs, summing to 5.1 min.", "BoltzTraP2, band interpolation and Boltzmann transport, 3 runs (12 atoms, 9 bands): from 14 s (182 irreducible k-points) to 23 s (1,444 irreducible k-points) on 4 vCPUs (AMD EPYC), summing to 55 s.", "BoltzTraP2, band interpolation and Boltzmann transport (12 atoms, 9 bands, 4,034 irreducible k-points): 61 s on 32 vCPUs (AMD EPYC).", "Together these used 2.0 vCPU-hours."]}}